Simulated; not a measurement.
{"formula": "TiNbNi6", "space_group": "P-6m2", "property": "electric field gradients and quadrupole couplings", "method": {"name": "r²SCAN", "program": "our DFT code", "known_error": "In our tests on 74 crystals, 83 quadrupole couplings of various elements lay typically 10% from the measured ones, and within 25% four times in five, though small ones can be far off."}, "notes": ["The gradients are for atoms at rest. Vzz is the tensor's principal value of largest size. A coupling is the size of eQVzz/h, for the isotope's tabulated quadrupole moment Q (Stone, IAEA, INDC(NDS)-0833, 2021). A site's number counts its element's sites in the structure's order."], "caution": "Some of these results are doubtful; see the notes after them.", "values": {"sites": {"Ti": {"Vzz_1e21_V_per_m2": -1.96, "asymmetry": 0.0, "isotope": "49Ti", "quadrupole_coupling_size_MHz": 11.7, "highest_NQR_line_MHz": 2.51}, "Nb": {"Vzz_1e21_V_per_m2": -5.79, "asymmetry": 0.0, "Vzz_axis": "along c", "isotope": "93Nb", "quadrupole_coupling_size_MHz": 44.8, "highest_NQR_line_MHz": 7.47}, "Ni1": {"Vzz_1e21_V_per_m2": -2.85, "asymmetry": 0.63, "isotope": "61Ni", "quadrupole_coupling_size_MHz": 11.2, "highest_NQR_line_MHz": 5.94}, "Ni2": {"Vzz_1e21_V_per_m2": 4.43, "asymmetry": 0.83, "isotope": "61Ni", "quadrupole_coupling_size_MHz": 17.3, "highest_NQR_line_MHz": 9.62}}}, "structure": {"cell": {"a": 5.079, "c": 4.201}, "sites": [["Ti", "1a", 0, 0, 0], ["Nb", "1d", "1/3", "2/3", 0.5], ["Ni", "3j", 0.5055, 0.4945, 0], ["Ni", "3k", 0.8295, 0.1705, 0.5]], "relaxed_in": "r²SCAN", "starting_structure": "a guess, made by putting other elements into a known structure and scaling its cell"}, "ground_state": {"method": "r²SCAN", "program": "our DFT code", "energy_above_hull_meV_per_atom": 16, "magnetic_order": "none"}, "notes_on_the_results": {"notes": ["By Löwdin's projections, Nb's d orbitals hold 4.50 electrons, and dxy + dx²−y² − (dxz + dyz)/2 − dz² is −0.06, with z along the axis of Vzz. These counts move charge from anions to cations, so they compare only between sites with like neighbours, and to about 0.03 electron. A positive imbalance makes Vzz more positive, but uneven p orbitals, which aren't counted, often outweigh it.", "The gradient at Ni1 and Ni2 is less sure than the known error says. In our repeats of gradients over 0.3 × 10²¹ V/m² that passed our other checks, our DFT code's and VASP's sizes differed by over a quarter at 17 of 48 sites of Ni and 12 of 44 of Ir, against 4% of all others.", "At Ti, Ni1 and Ni2, a coarser mesh of k-points may change the gradient by up to a quarter, or by 0.04 × 10²¹ V/m² where it is small.", "Where the asymmetry is near 1, Vzz's sign and axis say little."]}, "run_times": {"this_property": ["Our DFT code, r²SCAN single point with electric field gradients (8 atoms, 5,120 k-points): 29 s on 16 vCPUs (AMD EPYC).", "Our DFT code, r²SCAN single point with electric field gradients (8 atoms, 2,535 k-points): 75 s on 4 vCPUs (AMD EPYC).", "Our DFT code, r²SCAN single point (8 atoms, 1,200 k-points): 38 s on 4 vCPUs (AMD EPYC).", "Together these used 15 vCPU-minutes."]}}